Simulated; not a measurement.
{"formula": "BaSn2IF5", "space_group": "Pmma", "property": "spin–orbit splittings at the band edges", "method": {"name": "r²SCAN with spin–orbit coupling", "program": "dft", "known_error": "In our tests on 11 semiconductors with no atom heavier than tellurium, r²SCAN's split-off energies were typically 5% under the measured ones (in Carrier and Wei, arXiv:cond-mat/0403409), while its gaps are usually too narrow, and its spin splittings have had only one test against measurement (Sakano et al., arXiv:1205.3005)."}, "notes": ["The bands, and so the gap, were made self-consistent with spin–orbit coupling, with no atom moved.", "The crystal has an inversion, which with time reversal keeps every level twofold, so no band's spins are split.", "The remaining notes are on the crystal's structure and ground state.", "The gap of a halide in r²SCAN is typically 25 to 35% too narrow, by our tests.", "With spin–orbit coupling a gap in r²SCAN is usually too narrow, so it needn't be nearer the real one than the gap without."], "values": {"r²SCAN_gap_without_the_coupling_eV": 2.94, "r²SCAN_gap_with_the_coupling_eV": 2.77, "valence_top_at": "Γ", "conduction_bottom_at": "Γ", "valence_spin_splitting_meV": 0, "valence_spin_splitting_coefficient_α_eV_Å": 0, "conduction_spin_splitting_meV": 0, "conduction_spin_splitting_coefficient_α_eV_Å": 0}, "structure": {"cell": {"a": 9.259, "b": 4.251, "c": 9.384}, "sites": [["Ba", "2e", 0.25, 0, 0.0307], ["Sn", "4j", 0.0386, 0.5, 0.7084], ["I", "2e", 0.25, 0, 0.4233], ["F", "2f", 0.25, 0.5, 0.8372], ["F", "4i", 0.0597, 0, 0.8096], ["F", "4j", 0.0975, 0.5, 0.1159]], "relaxed_in": "r²SCAN", "starting_structure": "a calculated one from the Open Quantum Materials Database"}, "ground_state": {"method": "r²SCAN", "program": "dft", "energy_above_hull_meV_per_atom": 0, "magnetic_order": "none"}, "notes_on_the_results": {"notes": ["Without the coupling, neither edge is a threefold level that lies clear of the other bands, so no split-off energy is given."]}, "run_times": {"this_property": ["r²SCAN+SOC single point with band energies (18 atoms, 24 k-points, with a search for the band edges over many further k-points): 19 s on 16 vCPUs (AMD EPYC)."]}}